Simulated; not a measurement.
{"formula": "MnSe", "space_group": "P4/nmm", "property": "magnetic ground state among collinear orders", "method": {"name": "r²SCAN+rVV10", "program": "dft", "known_error": "On insulators without a U in our tests, it told rightly whether a magnet has a net moment or is an antiferromagnet in 124 of 135, missed measured ordered moments by 0.4 μB on average, and gave an order to 9 of 22 that really have none. Its competing phases and elements may have used any of our builds. Put on one zero, their energies agreed within 0.13 meV per atom in nine of ten, but about one magnetic run in fifty ended in another state."}, "notes": ["The moments are spins alone, and a site's is that within a sphere whose radius is about 0.4 of its atom's shortest bond.", "Without a U, the gap in r²SCAN+rVV10 of a compound with moments on an open d shell can be several times too narrow."], "caution": "Some of these results are doubtful; see the notes after them.", "values": {"magnetic_order": "antiferromagnetic", "kind_of_order_is_decided_in_this_method": true, "net_moment_μB_per_formula_unit": 0.0, "site_moments_μB": {"Mn": [4.09, -4.09]}, "list_of_orders": [{"order": "the ground state's order (spins opposed in all of the Mn–Mn pairs at 2.98 Å and none at 5.20 Å)", "energy_meV_per_magnetic_atom": -483}, {"order": "spins opposed in all of the Mn–Mn pairs at 2.98 Å and all at 5.20 Å", "energy_meV_per_magnetic_atom": -481}, {"order": "spins opposed in half of the Mn–Mn pairs at 2.98 Å and all at 5.20 Å", "energy_meV_per_magnetic_atom": -366}, {"order": "spins opposed in half of the Mn–Mn pairs at 2.98 Å and none at 5.20 Å", "energy_meV_per_magnetic_atom": -364}, {"order": "parallel spins", "energy_meV_per_magnetic_atom": 0}]}, "structure": {"origin_choice": 2, "cell": {"a": 4.218, "c": 5.204}, "sites": [["Mn", "2a", 0.75, 0.25, 0], ["Se", "2c", 0.25, 0.25, 0.2668]], "relaxed_in": "r²SCAN+rVV10", "starting_structure": "a calculated one from the Materials Project"}, "ground_state": {"method": "r²SCAN+rVV10", "program": "dft", "energy_above_hull_meV_per_atom": 53}, "notes_on_the_results": {"notes": ["By their coarse meshes of k-points, the list's energies can be several meV off.", "The crystal's relaxation moved far from the starting structure.", "The crystal lies 53 meV per atom above another structure of this formula, one from the Materials Project in space group P6_3/mmc.", "Spins are opposed in all of the Mn–Mn pairs at 2.98 Å and in none at 4.22 Å. The spins form alternating (100) layers, 2.1 Å apart.", "This is the lowest state found from 29 collinear starts. The list's distances and energies, per Mn, are from rougher runs with fewer k-points, on one structure close to the final one. With the two compared states relaxed and with the full k-points, this state lies 348 meV per Mn below parallel spins. The list leaves out further states, from −18.0 up. In the list, the state at 0 is a metal."]}}